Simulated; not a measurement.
{"formula": "Hg0.5Mn0.5Se", "space_group": "F-43m", "property": "random alloy", "of": {"alloy": "Hg1-xMnxSe", "x": 0.5}, "method": {"name": "r²SCAN+rVV10 on a special quasirandom cell of 64 atoms, at 0 K and without the entropy of mixing; the gap is HSE06's without spin–orbit coupling, from that cell's highest filled level to its lowest empty one", "program": "The DFT code, and icet 4.0 for the arrangement", "known_error": "In our tests on eight chalcogenides of divalent manganese, HSE06 missed the measured gap by 0.3 eV on average, and was about 1 eV too narrow in the one oxide."}, "notes": ["The gap is that of one small arrangement, whose outermost levels may lie on a few atoms, so it can differ in a larger cell.", "The cell's spins were started in the antiferromagnetic order that was found for MnSe. No other start was tried, so a lower state may exist, and a real alloy's spins may be disordered. The mixing energy is taken from each end member's own lowest state, which for HgSe has no moments.", "Without a U, r²SCAN's gap in a compound with moments on an open d shell can be several times too narrow, or missing.", "r²SCAN+rVV10 can choose the wrong magnetic order for an end member, or give one to a crystal that really has none.", "Spin–orbit coupling is left out, which may narrow the gap.", "The distances are means over each shared site's 4 nearest atoms."], "structure": {"cell": {"a": 5.978}, "sites": [[{"Hg": 0.5, "Mn": 0.5}, "4a", 0, 0, 0], ["Se", "4c", 0.25, 0.25, 0.25]], "relaxed_in": "r²SCAN+rVV10", "starting_structure": "one between the relaxed HgSe and MnSe, both begun in the structure of HgSe, which is a measured one from the Crystallography Open Database"}, "values": {"band_gap_eV": 1.31, "mixing_energy_meV_per_atom": 9.8, "interaction_parameter_eV_per_shared_site": 0.079, "formation_energy_eV_per_atom": -0.558, "net_spin_moment_μB_per_atom": 0.0, "mean_sizes_of_spin_moments_in_atomic_spheres_μB": {"Mn": 4.24}, "density_g_per_cm3": 6.43, "volume_Å3_per_atom": 26.7, "volume_above_vegards_law_percent": 0.0, "mean_nearest_neighbour_distances_Å": {"Hg–Se": 2.66, "Mn–Se": 2.52}}, "ground_state": {"method": "r²SCAN+rVV10", "program": "dft", "energy_above_hull_meV_per_atom": 34}, "notes_on_the_results": {"notes": ["Among measured and predicted phases the hull is of HgSe (P3_221) and MnSe (P6_3/mmc), and lies 24 meV per atom below the end members in this structure, from which the mixing energy is taken.", "The structure is the supercell's average, in HgSe's symmetry, and the atoms lie up to 0.20 Å from its sites. A learned potential took the relaxation's first steps, and DFT finished it.", "The formation energy is relative to solid Hg, antiferromagnetic δ-Mn (lower in r²SCAN+rVV10 than its usual form) and trigonal Se.", "The HgSe on the hull lies 24 meV per atom below its usual form, which is in space group F-43m (COD 9000047).", "Another structure of this formula, one built by analogy with a form of ZnMnSe₂, in space group R3m, lies 5 meV per atom above the crystal, which counts as a tie, and has nearly the same volume."]}, "run_times": {"this_property": ["The learned potential PET-MAD, first guess at the structure, which DFT may not use (2 atoms): 10 s on 4 vCPUs (Intel Xeon).", "r²SCAN+rVV10 single point, 4 runs (2 atoms): from 5 s (6×6×6 k-mesh, spin-polarised) to 7 s (1,024 k-points, spin-polarised, light settings) on 4 vCPUs (AMD EPYC), summing to 22 s.", "r²SCAN+rVV10 relaxation, 2 runs (2 atoms): 11 s (12×12×12 k-mesh, 5 steps) and 12 s (15×15×15 k-mesh, 3 steps) on 4 vCPUs (AMD EPYC).", "r²SCAN+rVV10 single point with band energies, 3 runs (2 atoms, 9×9×9 k-mesh): from 5 s (bands at 2 k-points) to 9 s (bands at 413 k-points) on 4 vCPUs (AMD EPYC), summing to 21 s.", "r²SCAN+rVV10 single point with density of states (2 atoms, 13×13×13 k-mesh): 7 s on 4 vCPUs (AMD EPYC).", "r²SCAN+rVV10+SOC single point with density of states (2 atoms, 13×13×13 k-mesh): 27 s on 4 vCPUs (AMD EPYC).", "r²SCAN+rVV10+SOC single point with band energies (2 atoms, 13×13×13 k-mesh, bands at 7 k-points): 14 s on 4 vCPUs (AMD EPYC).", "The learned potential PET-OMat, first guess at the structure, which DFT may not use (2 atoms): 12 s on 4 vCPUs (AMD EPYC).", "r²SCAN+rVV10 single point, 17 runs (spin-polarised): from 5 s (2 atoms, 6×6×6 k-mesh) to 15 s (8 atoms, 256 k-points) on 4 vCPUs (AMD EPYC), summing to 2.4 min.", "r²SCAN+rVV10 single point (64 atoms, 54 k-points, spin-polarised): 6.0 min on 16 vCPUs (AMD EPYC).", "r²SCAN+rVV10 relaxation, 4 runs (spin-polarised): from 7 s (2 atoms, 6×6×6 k-mesh, 2 steps) to 10 s (4 atoms, 96 k-points, 5 steps) on 4 vCPUs (AMD EPYC), summing to 34 s.", "r²SCAN+rVV10 relaxation, 2 runs (spin-polarised, 4 steps): 6 s (8 atoms, 75 k-points) and 7.8 min (64 atoms, 36 k-points) on 16 vCPUs (AMD EPYC).", "r²SCAN+rVV10 single point with band energies, 4 runs (spin-polarised): from 9 s (8 atoms, 256 k-points, bands at 20 k-points) to 20 min (64 atoms, 54 k-points, bands at 95 k-points) on 16 vCPUs (AMD EPYC), summing to 32 min.", "The learned potential PET-OMat, relaxations of the shaken end members, with the choice of their supercell (64 atoms): 29 s on 4 vCPUs (Intel Xeon).", "icet and the learned potential PET-OMat, search for a special quasirandom structure, and its relaxation to start DFT from (64 atoms): 28 s on 4 vCPUs (Intel Xeon).", "HSE06 single point with band energies (64 atoms, 2 k-points, bands at 2 k-points, spin-polarised): 3.4 min on 32 vCPUs (AMD EPYC).", "Together these used 14 vCPU-hours.", "Of these, the runs added for a random alloy's supercell (methods run: a learned potential, r²SCAN+rVV10, HSE06) used 14 vCPU-hours.", "A calculation may also rest on runs that weren't added for it.", "Its runs, timed or not, include those on its pure end members."]}}